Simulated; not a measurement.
{"formula": "C12H28O4P2Se4", "space_group": "P-1", "property": "orbital make-up of the electronic states", "method": {"name": "r²SCAN+rVV10, with Löwdin's projections of the states", "program": "our DFT code", "known_error": "In our tests on 61 crystals, our DFT code and VASP agreed within 0.05 eV on a centre and 1 point on a share nine times in ten, but another choice of orbitals often changes a share by 10 to 60% of itself, and typically moves a centre by 0.1 eV, or by 0.3 for an early metal's d and 0.7 for a metal's p."}, "notes": ["Our DFT code projects the states on free atoms' orbitals, made orthogonal by Löwdin's method, and our own script averages over energy, so counts and shares are approximate.", "A shell's centre is the mean energy of the middle 80% of its filled states, over all its element's atoms, and its marks are the means around their 10% and 90% points. Its count includes its share of the bonds, so a formally empty shell has one too.", "Energies are from the valence-band top, and states are counted down to −12 eV. A shell may have gaps between its marks, so its centre is a mean and needn't be a level. Weight in a distant band can pull a mark far out, and the centre too.", "The shares of the highest filled and the lowest empty state are means over any states that are degenerate with them. Those within 0.3 eV can differ, since a flatter band nearby can outweigh that state.", "The rest of the states lies in shells that aren't named, such as most elements' outer s, or in no orbital, as between the atoms.", "These states are calculated without spin–orbit coupling, which would split Se 4p.", "The remaining notes are on the crystal's structure and ground state.", "In a crystal of molecules, the gap in r²SCAN+rVV10 was typically 35 to 45% narrower than by G₀W₀ in our tests."], "caution": "Some of these results are doubtful; see the notes after them.", "structure": {"cell": {"a": 8.213, "b": 8.388, "c": 8.487, "alpha": 98.19, "beta": 112.22, "gamma": 93.13}, "sites": [["C", "2i", 0.1198, 0.0203, 0.3782], ["C", "2i", 0.1239, 0.4297, 0.8197], ["C", "2i", 0.2175, 0.6213, 0.6558], ["C", "2i", 0.2447, 0.217, 0.2413], ["C", "2i", 0.2481, 0.0528, 0.2946], ["C", "2i", 0.2423, 0.5782, 0.8295], ["H", "2i", -0.015, 0.0319, 0.2912], ["H", "2i", -0.0154, 0.4454, 0.7531], ["H", "2i", 0.0812, 0.6453, 0.5888], ["H", "2i", 0.1136, 0.2271, 0.1464], ["H", "2i", 0.1251, 0.8991, 0.4113], ["H", "2i", 0.1552, 0.1088, 0.4969], ["H", "2i", 0.1452, 0.4059, 0.9486], ["H", "2i", 0.1542, 0.3245, 0.7483], ["H", "2i", 0.245, 0.5204, 0.5767], ["H", "2i", 0.2746, 0.3113, 0.3543], ["H", "2i", 0.3069, 0.7281, 0.6694], ["H", "2i", 0.3431, 0.2375, 0.1865], ["H", "2i", 0.3824, 0.0365, 0.3795], ["H", "2i", 0.3815, 0.5651, 0.9021], ["P", "2i", 0.3187, 0.8, 0.1142], ["O", "2i", 0.1948, 0.9308, 0.1352], ["O", "2i", 0.1952, 0.7172, 0.9241], ["Se", "2i", 0.4133, 0.6564, 0.3032], ["Se", "2i", 0.4349, 0.0783, 0.8872]], "relaxed_in": "r²SCAN+rVV10", "starting_structure": "a measured one from the Crystallography Open Database"}, "values": {"filled_shells": {"C 2p": {"electrons_per_atom": 3.0, "centre_eV": -4.83, "lower_mark_eV": -7.9, "upper_mark_eV": -2.8}, "H 1s": {"electrons_per_atom": 0.7, "centre_eV": -4.81, "lower_mark_eV": -9.0, "upper_mark_eV": -2.9}, "P 3p": {"electrons_per_atom": 1.7, "centre_eV": -6.08, "lower_mark_eV": -11.2, "upper_mark_eV": -1.8}, "O 2p": {"electrons_per_atom": 4.6, "centre_eV": -5.01, "lower_mark_eV": -9.6, "upper_mark_eV": -2.1}, "Se 4p": {"electrons_per_atom": 4.3, "centre_eV": -1.71, "lower_mark_eV": -5.3, "upper_mark_eV": -0.1}}, "shares_within_0.3_eV_of_the_valence_band_top_percent": {"Se 4p": 93, "O 2p": 2, "C 2p": 1, "the rest": 2}, "shares_within_0.3_eV_of_the_conduction_band_bottom_percent": {"Se 4p": 88, "P 3p": 1, "C 2p": 1, "H 1s": 1, "O 2p": 1, "the rest": 9}, "shares_of_the_highest_filled_state_percent": {"Se 4p": 96, "O 2p": 2, "the rest": 1}, "shares_of_the_lowest_empty_state_percent": {"Se 4p": 88, "H 1s": 1, "P 3p": 1, "C 2p": 1, "the rest": 9}}, "ground_state": {"method": "r²SCAN+rVV10", "program": "our DFT code", "energy_above_hull_meV_per_atom": 81, "magnetic_order": "none"}, "notes_on_the_results": {"notes": ["What a shell has below the lowest energy that is counted, as in the 2s bands of N, O and F, is left out, so its count can be short. That limit may run through a band here, so the marks and centres of P 3p may depend on it."]}, "run_times": {"this_property": ["Our DFT code, r²SCAN+rVV10 single point with density of states (50 atoms, 48 k-points, 392-point k-mesh for the density of states): 1.7 min on 16 vCPUs (AMD EPYC)."]}}